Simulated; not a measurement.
{"formula": "SrLa2Al2O7", "space_group": "I4/mmm", "property": "point defect", "of": {"defect": "Zr on La's site"}, "method": {"name": "r²SCAN supercell at one k-point, searched from several starting structures in PBEsol, corrected for its size, and set against HSE06's band edges", "program": "VASP 6.6.1, with our DFT code for the band edges and the permittivity, and pydefect 0.10.1 for the correction"}, "notes": ["Charges from +1 to −1 were calculated, in a supercell of 108 atoms whose images lie 11.3 Å apart. There, at one mean-value k-point, away from Γ, VASP relaxed eleven defect structures with PBEsol, and then, with r²SCAN, the best at each charge that the defect held. A relaxation stops, often at its first step in the second functional, once it is predicted to gain under 4 meV more in the first or 8 meV in the second, and that gain is counted. One that runs out of steps may have up to 50 meV left. The size correction (after Kumagai and Oba) uses a static permittivity of 20 to 26 by axis.", "The remaining notes are on the crystal's structure and ground state.", "The gap in r²SCAN is typically 20 to 30% too narrow, by our tests."], "caution": "Some of these results are doubtful; see the notes after them.", "values": {"host_band_gap_eV": 4.38, "stable_charges": [1, 0], "further_charges_may_be_stable": true, "transition_levels": [{"charges": "+1/0", "above_valence_band_eV": null, "below_conduction_band_eV": null}], "formation_energy_with_fermi_level_at_valence_band_top_eV": {"+1": -2.27, "0": null}, "formation_energy_with_fermi_level_in_mid_gap_eV": -0.08, "growth_for_these_energies": {"favours_the_defect": "most", "chemical_potentials_from_elements_at_0_K_eV": {"Zr": -0.95, "La": -1.22}, "in_equilibrium_with": ["the phases into which the crystal would decompose, in its place", "solid LaAlO₃ from the Materials Project", "solid SrLaAlO₄ from our own calculations", "solid ZrAl₂ from the Materials Project", "solid Sr₆Al₇O₁₆ (structure by analogy)", "solid SrZrO₃ from the Materials Project"]}}, "structure": {"cell": {"a": 3.751, "c": 20.582}, "sites": [["Sr", "2a", 0, 0, 0], ["La", "4e", 0, 0, 0.1801], ["Al", "4e", 0, 0, 0.4107], ["O", "2b", 0, 0, 0.5], ["O", "4e", 0, 0, 0.2992], ["O", "8g", 0, 0.5, 0.099]], "relaxed_in": "r²SCAN", "starting_structure": "a calculated one from the Materials Project"}, "ground_state": {"method": "r²SCAN", "program": "our DFT code", "energy_above_hull_meV_per_atom": 8, "magnetic_order": "none"}, "notes_on_the_results": {"notes": ["Aligned by the mean electrostatic potential, HSE06's valence-band top lies 0.78 eV below r²SCAN's, and its conduction-band bottom 0.28 eV above r²SCAN's, whose gap is 3.31 eV with the supercell's settings. Unless it is said below, a deep level stays put while those edges move, so its depth changes by that edge's shift.", "The level (+1/0) isn't settled: at a charge of 0, not every starting structure settled in the search for a distortion that traps its electron. It isn't known whether the defect can turn negative.", "At a charge of +1, it has 7 O at 2.06 to 2.33 Å, where La had 9 O at 2.45 to 2.69 Å (of which 2 O are now 3.05 Å away), and lies 0.3 Å off the site.", "These energies put the crystal 8 meV per atom above its competing phases of other formulas, which is within the functional's error, so it is taken as level with them, which narrows the chemical potentials' range or fixes them.", "Where Zr has a partly filled d or f shell, its levels are less sure, since r²SCAN misplaces such a shell. Much of the conduction-band bottom lies on La, whose 4f levels r²SCAN misplaces, so the defect's levels are less sure than usual. At a charge of −1 the extra electrons spread widely from each of the search's usual starting structures that settled in PBEsol, whose conduction band lies too low. So four distorted starting structures were relaxed again at a k-point where that band lies 0.47 eV higher. None gave a settled structure with those electrons localised in the gap. A DX centre isn't ruled out.", "These further numbers aren't settled. With a calculated band mass of 0.82 free-electron masses, a hydrogen-like model would bind the electron at a charge of 0 by roughly 0.023 eV.", "These numbers aren't settled, and are only for information. With the Fermi level at the valence-band top, the formation energy came out at 2.09 eV or less at a charge of 0. A bound isn't a run's energy, but that of the next charge with a weakly bound carrier added.", "O₂ is taken as no richer than at 1000 K and 1 bar, and all else is at 0 K. With the Fermi level less than 2.27 eV above the valence-band top its energy is below zero, so it would form until it had pushed the Fermi level back.", "Only the nearest neighbours are listed, so longer bonds may be left out. HSE06 often makes so wide a gap too narrow, by a few tenths of an eV or, in the widest, by over 2 eV, so levels may lie further from one edge or both than is given, and one just inside the true gap may be missed. The edges' error also passes into the formation energies of charged states, and of those with a shallow or localised carrier."], "on_the_method": {"known_error": "Twenty donors' levels were 0.15 eV from measured ones on average, but the seven deeper than 0.1 eV were 0.4 off and the worst 1.4; formation energies were 0.5 eV off for Schottky and Frenkel pairs, nearly all in halides, and a like calculation of neutral oxygen vacancies was 0.8 eV off."}}, "run_times": {"this_property": ["Our DFT code, r²SCAN single point (12 atoms, 72 k-points): 7 s on 4 vCPUs (Intel Xeon Platinum 8488C).", "Our DFT code, HSE06 single point with band energies (12 atoms, 49 k-points, bands at 4 k-points): 49 s on 16 vCPUs (AMD EPYC).", "Our DFT code, r²SCAN single point with band energies (12 atoms, 144 k-points, bands at 4 k-points): 8 s on 4 vCPUs (Intel Xeon).", "Our DFT code, r²SCAN DFPT Γ-point phonons, permittivity and Born charges with their ground state (12 atoms, 72 k-points, further k-points of its own for the field's response): 82 s on 4 vCPUs (Intel Xeon Platinum 8124M).", "pydefect, finite-size charge corrections, 17 runs: 2 to 4 s each on 4 vCPUs, summing to 47 s.", "Its runs, timed or not, include those on the perfect crystal, and any on an element, but not those behind its hull of competing phases."]}}